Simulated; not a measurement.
{"formula": "Sr4Al6WO16", "space_group": "I-43m", "property": "surface energy and band edges", "of": {"face": "(1 1 0)", "termination": "half a plane of Sr2Al2, with 4 O at 1.05 Å beneath it as cut"}, "method": {"name": "r²SCAN on a slab", "program": "dft"}, "notes": ["The cut leaves half of one plane on each side, and a face that ends in a whole plane can have very different values.", "The cut breaks 12.4 Sr–O (2.41 to 2.71 Å) and 6.2 Al–O (1.74 Å) bonds per nm², for the two new faces together.", "The slab is bare and stoichiometric. A learned potential (PET-OMat) chose its cut and starting positions, from which r²SCAN relaxed it, with its middle held.", "The values leave out spin–orbit coupling.", "The remaining notes are on the crystal's structure and ground state.", "In a wide-gap oxide of Ti, V, Nb, Ta, Mo or W, the gap in r²SCAN is typically 0 to 15% below the measured edge of absorption, by our tests."], "caution": "Some of these results are doubtful; see the notes after them.", "values": {"surface_energy_J_per_m2": null, "ionisation_energy_eV": null, "electron_affinity_eV": null}, "structure": {"cell": {"a": 9.533}, "sites": [["Sr", "8c", 0.2469, 0.2469, 0.2469], ["Al", "12d", 0.25, 0.5, 0], ["W", "2a", 0, 0, 0], ["O", "8c", 0.3927, 0.3927, 0.3927], ["O", "24g", 0.1583, 0.1583, 0.4965]], "relaxed_in": "r²SCAN", "starting_structure": "a calculated one from the Materials Project", "slab": {"atoms": 81, "thickness_A": 20.2, "surface_cell": {"a": 8.26, "b": 8.26, "gamma": 109.5}}}, "ground_state": {"method": "r²SCAN", "program": "dft", "energy_above_hull_meV_per_atom": 22, "magnetic_order": "none"}, "notes_on_the_results": {"notes": ["More than 3.5 Å below the face, neighbouring atoms move 2.6 Å against each other as the slab relaxes, so it may no longer be a piece of this crystal. So its figures are unreliable, and none is given as a value."], "on_the_method": {"known_error": "None applies, since it gives no value."}}, "run_times": {"this_property": ["The learned potential PET-OMat, first guess at the structure, which DFT may not use (27 atoms): 8 s on 4 vCPUs (AMD EPYC).", "The learned potential PET-OMat, screening and relaxations of candidate slabs, 4 runs: from 4.7 min (at most 128 atoms, 1 face) to 9.5 min (at most 128 atoms, 6 faces) on 16 vCPUs, summing to 29 min.", "r²SCAN single point, 16 runs: from 11 s (27 atoms, 42 k-points) to 8.6 min (135 atoms, 35 k-points, cell with vacuum) on 16 vCPUs, summing to 30 min.", "r²SCAN single point, 2 runs (27 atoms): 21 s (54 k-points) and 45 s (36 k-points) on 4 vCPUs (Intel Xeon).", "r²SCAN relaxation in a fixed cell, 4 runs (4 k-points, cell with vacuum): from 28 s (81 atoms, 8 steps) to 2.6 min (81 atoms, 9 steps) on 16 vCPUs, summing to 4.7 min.", "r²SCAN single point with band energies (81 atoms, 9 k-points, bands at 20 k-points, cell with vacuum): 65 s on 16 vCPUs (AMD EPYC).", "r²SCAN single point with band energies (27 atoms, 3×3×3 k-mesh, bands at 1 k-point): 17 s on 4 vCPUs (Intel Xeon).", "HSE06 single point (27 atoms, 3×3×3 k-mesh): 29 s on 16 vCPUs (Intel Xeon).", "Together these used 18 vCPU-hours.", "These runs were for 6 cuts of its faces together."]}}